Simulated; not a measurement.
{"formula": "GdCoC", "space_group": "P4_2/mmc", "property": "Mössbauer parameters", "of": {"nucleus": "155Gd"}, "method": {"name": "r²SCAN", "program": "dft", "known_error": "In our tests its isomer shifts missed 17 measured ones by 0.02 mm/s on average, of a range of 0.7."}, "notes": ["The parameters are for atoms at rest. Velocities are for the γ ray of 86.5 keV. The coupling is eQVzz, for the ground level's tabulated quadrupole moment Q of +1270 mb (Stone, IAEA, INDC(NDS)-0833, 2021).", "The isomer shift is against a source in SmPd₃, from the density at the nucleus by a straight line that is fitted to the measured shifts of 17 sites. Thirteen of those sites are in closely related silicides, and none is in an oxide. In our tests on three metals, Vzz was 0.4 to 1.6 times the measured one.", "Spin–orbit coupling is left out, which can move the gradients at and beside Gd. In our tests it moved some heavy elements' by next to nothing, and Bi's in Bi₂Se₃ by over half.", "The gradients are those of the magnetic state, whose order, uneven filling of the orbitals or slight distortion can give a site a gradient or an asymmetry that the structure's symmetry forbids.", "The remaining notes are on the crystal's structure and ground state.", "r²SCAN can give a metal moments that are too large, or that the real one lacks, and can choose the wrong order."], "structure": {"cell": {"a": 3.643, "c": 7.082}, "sites": [["Gd", "2e", 0, 0, 0.25], ["Co", "2b", 0.5, 0.5, 0], ["C", "2c", 0, 0.5, 0]], "relaxed_in": "r²SCAN", "starting_structure": "a calculated one from the Materials Project"}, "values": {"sites": {"Gd": {"isomer_shift_mm_per_s": 0.38, "quadrupole_coupling_mm_per_s": -5.43, "Vzz_1e21_V_per_m2": -12.3, "asymmetry": 0, "Vzz_axis": "along c"}}}, "ground_state": {"method": "r²SCAN", "program": "dft", "energy_above_hull_meV_per_atom": 0, "magnetic_order": "antiferromagnetic"}, "notes_on_the_results": {"notes": ["No hyperfine field is given, since in our tests at Eu and Gd its contact part was 3 to 8 times the whole measured field."]}, "run_times": {"this_property": ["r²SCAN single point with electric field gradients, 2 runs (12 atoms, spin-polarised): 21 s (490 k-points) and 39 s (972 k-points) on 16 vCPUs (AMD EPYC)."]}}